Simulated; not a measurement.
{"formula": "Cu3VO4", "space_group": "I-42m", "property": "electronic permittivity and Born charges", "method": {"name": "HSE06 perturbation theory, with the ions held, on the structure from r²SCAN", "program": "dft", "known_error": "In our tests of HSE06 on 19 crystals without moments, the electronic permittivity was typically 2% from the measured one, and at worst 35% too low."}, "notes": ["The indices and the reflectance, at normal incidence, hold well below the gap and above the vibrations, and the polarisability is by Clausius and Mossotti's relation. A single permittivity is a mean over directions, and the single index and the reflectance follow from the mean electronic permittivity. The principal indices are listed lowest first, and the birefringence is their spread.", "Tensors have x along a and y in the plane of a and b, and a Born tensor is that of the atom at its site's listed position, with a row for each direction of the field. An element's sites are numbered in the structure's order.", "The remaining notes are on the crystal's structure and ground state.", "A real form can lie above another if it is made at high pressure or temperature. DFT can also misrank two forms, as r²SCAN puts rutile above anatase, and hcp Co above bcc.", "r²SCAN binds monovalent Cu in oxides too weakly against divalent Cu and the metal, by about 0.1 eV for each Cu atom in our test against measurement. So it makes Cu₂O unstable against CuO and Cu, though the real one is stable.", "r²SCAN puts Cu's and Ag's filled d levels too high, so such a compound's gap is typically 0.8 to 1.5 eV too narrow, and can close."], "caution": "Some of these results are doubtful; see the notes after them.", "structure": {"cell": {"a": 4.534, "c": 8.929}, "sites": [["Cu", "2a", 0, 0, 0], ["Cu", "4d", 0, 0.5, 0.25], ["V", "2b", 0, 0, 0.5], ["O", "8i", 0.2242, 0.2242, 0.3866]], "relaxed_in": "r²SCAN", "starting_structure": "a calculated one from the Materials Project"}, "values": {"electronic_permittivity": 6.89, "refractive_index": 2.62, "principal_refractive_indices": [2.609, 2.609, 2.656], "birefringence": 0.047, "reflectance_below_the_gap": 0.201, "electronic_polarisability_Å3_per_formula_unit": 14.5, "electronic_permittivity_tensor": [[6.81, 0, 0], [0, 6.81, 0], [0, 0, 7.06]], "born_charges_e": [{"site": "Cu1", "mean": 0.89, "tensor": [[1.0, 0, 0], [0, 1.0, 0], [0, 0, 0.67]]}, {"site": "Cu2", "mean": 0.84, "tensor": [[0.82, 0.01, 0], [-0.01, 0.82, 0], [0, 0, 0.89]]}, {"site": "V", "mean": 4.99, "tensor": [[4.9, 0, 0], [0, 4.9, 0], [0, 0, 5.16]]}, {"site": "O", "mean": -1.89, "tensor": [[-1.88, -0.8, 0.82], [-0.8, -1.88, 0.82], [0.82, 0.82, -1.9]]}]}, "ground_state": {"method": "r²SCAN", "program": "dft", "energy_above_hull_meV_per_atom": 53, "magnetic_order": "none"}, "notes_on_the_results": {"notes": ["Where the gap without exact exchange is narrow or closed, as it is here, HSE06's electronic permittivity can be far off.", "The structure's stability wasn't tested in HSE06. In r²SCAN a vibration at Γ is imaginary, at 53i cm⁻¹.", "The remaining notes are on the crystal's structure and ground state.", "Another structure of this formula, one built by analogy with a form of Ag₃VO₄, in space group C2/c, lies 24 meV per atom below the crystal."]}, "run_times": {"this_property": ["HSE06 single point (8 atoms, 5×5×5 k-mesh): 41 s on 16 vCPUs (AMD EPYC).", "HSE06 DFPT permittivity and Born charges with their ground state (8 atoms, 5×5×5 k-mesh, 6×6×6 k-mesh for the field's response in a reduced basis, 3×3×3 k-mesh for the exact exchange in that response): 12 min on 16 vCPUs (AMD EPYC).", "Together these used 3.3 vCPU-hours."]}}